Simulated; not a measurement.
{"formula": "CaCo2AsP", "space_group": "I4mm", "property": "plasma frequency and Fermi velocity", "method": {"name": "r²SCAN", "program": "The DFT code and BoltzTraP2 26.3.1", "known_error": "In our tests on 28 metals, its plasma frequencies missed the measured ones by 13% in the median and were mostly too high, most of all in the magnets Fe and FeSn, at 1.7 and 2.6 times the measured."}, "notes": ["BoltzTraP2 interpolated the bands from 264 irreducible k-points. The sums over the Fermi surface are at 300 K, without spin–orbit coupling. The plasma frequency is Drude's, unscreened. All electrons are taken to have one mean free path λ, which isn't calculated. Correlations that make electrons heavier are left out.", "These are the figures of the magnetic order that is given, and can change much with that order.", "The remaining notes are on the crystal's structure and ground state.", "r²SCAN puts the magnetic metals Cr, Fe and Co too low in energy beside many of their compounds, so one that has been made can seem unstable, most of all where that element is among its competing phases.", "r²SCAN can give a metal moments that are too large, or that the real one lacks, and can choose the wrong order."], "structure": {"cell": {"a": 3.913, "c": 9.888}, "sites": [["Ca", "2a", 0, 0, 0], ["Co", "4b", 0, 0.5, 0.2413], ["As", "2a", 0, 0, 0.3671], ["P", "2a", 0, 0, 0.6391]], "relaxed_in": "r²SCAN", "starting_structure": "a calculated one from the Open Quantum Materials Database"}, "values": {"plasma_frequency_eV": 4.25, "rms_fermi_velocity_1e5_m_per_s": 4.89, "resistivity_times_mean_free_path_1e-16_ohm_m2": 14.1, "lowest_plasma_frequency_eV": 4.01, "highest_plasma_frequency_eV": 4.69, "resistivity_times_mean_free_path_along_best_axis_1e-16_ohm_m2": 12.6, "resistivity_times_mean_free_path_along_worst_axis_1e-16_ohm_m2": 14.9, "spin_polarisation_of_current_percent": 33}, "ground_state": {"method": "r²SCAN", "program": "dft", "energy_above_hull_meV_per_atom": 63, "magnetic_order": "ferromagnetic"}, "notes_on_the_results": {"notes": ["The plasma frequency is 4.01 eV in the ab plane and 4.69 along c, with a root mean square of 4.25.", "The resistivity times λ is 14.9 × 10⁻¹⁶ Ω m² in the ab plane and 12.6 along c, with a harmonic mean of 14.1.", "The mean plasma frequency is 3.46 eV for the majority spin and 2.47 eV for the minority spin, which add in squares. In these sums the two spins have 0.27 and 0.17 states per eV and atom, with root-mean-square velocities of 5.09 and 4.55 × 10⁵ m/s. With one relaxation time, the current's spin polarisation is 33%, in favour of the majority spin."]}, "run_times": {"this_property": ["r²SCAN single point with band energies (5 atoms, 1,200 k-points, bands at 100 k-points, spin-polarised): 29 s on 4 vCPUs (AMD EPYC).", "r²SCAN single point with band energies, 2 runs (5 atoms, 1,200 k-points, spin-polarised): 15 s (bands at 264 k-points) and 24 s (bands at 320 k-points) on 16 vCPUs (AMD EPYC).", "BoltzTraP2, band interpolation and Boltzmann transport, 2 runs (5 atoms, 9 bands): 8 s (100 irreducible k-points) and 8 s (264 irreducible k-points) on 4 vCPUs (AMD EPYC).", "Together these used 13 vCPU-minutes."]}}